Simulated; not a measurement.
{"formula": "C10H4F4O2", "space_group": "P-1", "property": "relaxed structure and formation energy", "method": {"name": "r²SCAN+rVV10", "program": "dft", "known_error": "On molecular and organic crystals with hydrogen in our tests, none with a Hubbard U, it put 14 formation energies 0.1 eV per atom below their measured enthalpies, and made volumes 5% too small, on average. Its competing phases and elements may have used any of our builds. Put on one zero, their energies agreed within 0.13 meV per atom in nine of ten, but about one magnetic run in fifty ended in another state."}, "notes": ["The hull is built from a list of measured and predicted phases of these elements, in the same method. Most of those were relaxed by a learned potential and then loosely by DFT, which in a few left the potential's cell as it was.", "The formation energy leaves out zero-point energy, which matters with so much hydrogen.", "The cohesive energy is relative to free atoms, and not to free molecules.", "An organic compound can lie far above the hull and still keep, since its bonds change only over high barriers.", "The groups are judged by their atoms' distances, and leave out bonds to metals.", "A label such as C1 counts that element's sites, in the structure's order.", "The formation energy is relative to graphite, H₂ molecules, O₂ molecules and F₂ molecules.", "Our list of phases has no other structure of this formula, so none was compared.", "In a crystal of molecules, the gap in r²SCAN+rVV10 was typically 35 to 45% narrower than by G₀W₀ in our tests."], "structure": {"cell": {"a": 8.728, "b": 9.002, "c": 9.497, "alpha": 93.39, "beta": 99.51, "gamma": 114.38}, "sites": [["C", "2i", 0.028, 0.5004, 0.1496], ["C", "2i", 0.031, 0.0454, 0.8654], ["C", "2i", 0.0276, 0.7659, 0.5002], ["C", "2i", 0.1542, 0.5931, 0.9335], ["C", "2i", 0.1539, 0.0502, 0.1248], ["C", "2i", 0.1622, 0.577, 0.0907], ["C", "2i", 0.1647, 0.0895, 0.9744], ["C", "2i", 0.1801, 0.8356, 0.5441], ["C", "2i", 0.2302, 0.2029, 0.2266], ["C", "2i", 0.2657, 0.5294, 0.8792], ["C", "2i", 0.2893, 0.3302, 0.3068], ["C", "2i", 0.3589, 0.4753, 0.8402], ["C", "2i", 0.3668, 0.9174, 0.591], ["C", "2i", 0.434, 0.0954, 0.5679], ["C", "2i", 0.4465, 0.8321, 0.507], ["H", "2i", 0.1075, 0.2944, 0.5409], ["H", "2i", 0.2335, 0.8823, 0.0754], ["H", "2i", 0.2767, 0.7999, 0.8472], ["H", "2i", 0.3406, 0.4439, 0.377], ["H", "2i", 0.4423, 0.4266, 0.8086], ["H", "2i", 0.4654, 0.0496, 0.2268], ["O", "2i", 0.2082, 0.7645, 0.9224], ["O", "2i", 0.2498, 0.9565, 0.1633], ["O", "2i", 0.4082, 0.9067, 0.7413], ["F", "2i", 0.047, 0.4953, 0.2906], ["F", "2i", 0.0531, 0.0811, 0.7346], ["F", "2i", 0.3211, 0.6546, 0.1726], ["F", "2i", 0.3255, 0.1671, 0.9554], ["F", "2i", 0.3672, 0.1818, 0.6344], ["F", "2i", 0.3905, 0.6714, 0.5171]], "relaxed_in": "r²SCAN+rVV10", "before_relaxation": {"source": "a measured one from the Crystallography Open Database", "space_group": "P-1", "cell": {"a": 8.9, "b": 9.239, "c": 9.672, "alpha": 93.73, "beta": 98.73, "gamma": 114.46}, "sites": [["C", "2i", 0.0274, 0.4999, 0.1463], ["C", "2i", 0.0277, 0.0459, 0.8677], ["C", "2i", 0.0372, 0.7695, 0.5028], ["C", "2i", 0.1518, 0.5912, 0.9332], ["C", "2i", 0.153, 0.0511, 0.1202], ["C", "2i", 0.1587, 0.576, 0.0881], ["C", "2i", 0.1598, 0.0902, 0.9718], ["C", "2i", 0.1847, 0.8344, 0.5441], ["C", "2i", 0.2273, 0.2014, 0.2221], ["C", "2i", 0.2616, 0.5275, 0.8775], ["C", "2i", 0.2838, 0.3229, 0.3011], ["C", "2i", 0.3507, 0.4753, 0.8365], ["C", "2i", 0.3697, 0.9147, 0.59], ["C", "2i", 0.4353, 0.0902, 0.5715], ["C", "2i", 0.4498, 0.8358, 0.5031], ["H", "2i", 0.082, 0.286, 0.537], ["H", "2i", 0.236, 0.899, 0.083], ["H", "2i", 0.258, 0.781, 0.858], ["H", "2i", 0.325, 0.419, 0.363], ["H", "2i", 0.424, 0.431, 0.808], ["H", "2i", 0.482, 0.06, 0.235], ["O", "2i", 0.2063, 0.759, 0.9222], ["O", "2i", 0.2515, 0.9638, 0.1559], ["O", "2i", 0.4073, 0.8987, 0.7362], ["F", "2i", 0.046, 0.4946, 0.2856], ["F", "2i", 0.0468, 0.0837, 0.7383], ["F", "2i", 0.3151, 0.6523, 0.1678], ["F", "2i", 0.3175, 0.1709, 0.9505], ["F", "2i", 0.3686, 0.1719, 0.6418], ["F", "2i", 0.3972, 0.6777, 0.5099]]}}, "values": {"formation_energy_eV_per_atom": -0.268, "energy_above_hull_meV_per_atom": 611, "cohesive_energy_eV_per_atom": 5.05, "band_gap_eV": 4.02, "gap_is_direct": true, "least_direct_gap_eV": 4.02, "density_g_per_cm3": 1.74, "volume_Å3_per_atom": 11.06, "magnetic_order": "none", "covalent_groups_of_non_metals_per_formula_unit": {"C10H4F4O2": 1}, "dimensions_of_bonding": 0, "is_polar": false, "nearest_neighbours_Å": {"H–O": 0.99, "C–H": 1.06, "C–C": 1.2, "C–F": 1.33, "C–O": 1.43}, "neighbours": {"C1, C2, C6, C7, C14 and C15": "2 C (1 at 1.33 and 1 at 1.50 to 1.51 Å) and 1 F at 1.33 to 1.34 Å", "C3, C11 and C12": "1 H at 1.06 to 1.07 Å and 1 C at 1.20 Å", "C4, C5 and C13": "1 O at 1.43 to 1.44 Å and 3 C at 1.46 to 1.51 Å", "C8, C9 and C10": "2 C (1 at 1.20 and 1 at 1.46 Å) (177 to 178° apart)", "H1, H4 and H5": "1 C at 1.06 to 1.07 Å", "H2, H3 and H6": "1 O at 0.99 Å, facing 1 O at 1.67 to 1.69 Å (O–H···O 166 to 177°)", "O1, O2 and O3": "1 H at 0.99 Å and 1 C at 1.43 to 1.44 Å", "F1, F2, F3, F4, F5 and F6": "1 C at 1.33 to 1.34 Å"}, "lowest_mixture_of_other_formulas": [{"formula": "C", "share_of_atoms": 0.45}, {"formula": "HF", "space_group": "Cmc2_1", "share_of_atoms": 0.4, "formation_energy_eV_per_atom": -1.678, "structure_is_from": "our own calculations"}, {"formula": "CO2", "space_group": "Pa-3", "share_of_atoms": 0.15, "formation_energy_eV_per_atom": -1.384, "structure_is_from": "the Materials Project"}], "energy_above_that_mixture_meV_per_atom": 611}, "measured": ["Measured at 150 K: a = 8.900 Å, b = 9.239 Å, c = 9.672 Å, α = 93.73°, β = 98.73° and γ = 114.46° (Madhavi et al., Acta Crystallographica B, 2000; COD 2102175). The relaxed volume is 6.3% smaller. In the measured cell, the relaxed fractional coordinates put every atom but H within 0.13 Å of its measured place, and every H within 0.24 Å. A measured place of H is often rough, above all where it was found with X-rays, which hardly see H and put it too near the atom that it is bonded to."], "notes_on_the_results": {"notes": ["DFT reaches this structure both by itself and after a learned potential has taken the relaxation's first steps. No distortion of lower symmetry was looked for, except any that an order of spins or orbitals brings, so the crystal may be unstable against one.", "Its volume ends 6% smaller than in the measured structure from which it began. The calculation leaves out thermal and zero-point expansion.", "The strongest bonds, judged by their lengths, form separate C₁₀H₄O₂F₄ groups, and the shortest contact between those is H–O at 1.67 Å. Between atoms other than H it is O–O at 2.66 Å.", "No moments survive from a start with parallel spins.", "The band gap is direct, at Γ."]}, "run_times": {"relaxation_and_ground_state": ["The learned potential PET-MAD, first guess at the structure, which DFT may not use (60 atoms): 37 s on 4 vCPUs (AMD EPYC).", "r²SCAN+rVV10 single point, 2 runs (60 atoms, 18 k-points, spin-polarised): 11 to 34 s each on 16 vCPUs.", "r²SCAN+rVV10 relaxation, 3 runs (60 atoms): from 16 s (64 k-points, 2 steps) to 65 s (18 k-points, 13 steps) on 16 vCPUs, summing to 1.7 min.", "r²SCAN+rVV10 single point with band energies, 2 runs (60 atoms, 18 k-points): 14 s (bands at 7 k-points) and 50 s (bands at 76 k-points) on 16 vCPUs (Intel Xeon).", "Together these used 58 vCPU-minutes."]}}